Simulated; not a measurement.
{"formula": "BaBiAlS4", "space_group": "P2_1/m", "property": "orbital make-up of the electronic states", "method": {"name": "r²SCAN+rVV10, with Löwdin's projections of the states", "program": "our DFT code", "known_error": "In our tests on 61 crystals, our DFT code and VASP agreed within 0.05 eV on a centre and 1 point on a share nine times in ten, but another choice of orbitals often changes a share by 10 to 60% of itself, and typically moves a centre by 0.1 eV, or by 0.3 for an early metal's d and 0.7 for a metal's p."}, "notes": ["Our DFT code projects the states on free atoms' orbitals, made orthogonal by Löwdin's method, and our own script averages over energy, so counts and shares are approximate.", "A shell's centre is the mean energy of the middle 80% of its filled states, over all its element's atoms, and its marks are the means around their 10% and 90% points. Its count includes its share of the bonds, so a formally empty shell has one too.", "Energies are from the valence-band top, and states are counted down to −17 eV. A shell may have gaps between its marks, so its centre is a mean and needn't be a level. Weight in a distant band can pull a mark far out, and the centre too.", "The shares of the highest filled and the lowest empty state are means over any states that are degenerate with them. Those within 0.3 eV can differ, since a flatter band nearby can outweigh that state.", "The rest of the states lies in shells that aren't named, such as most elements' outer s, or in no orbital, as between the atoms. Most metals' empty p shells aren't projected on, so their neighbours' counts and shares take in part of that weight.", "The empty d shell of Ba is projected on for the shares, and not for the counts.", "The d shell of Ba is wide enough to take in part of the neighbours' states, so its weight in the filled states can be too high.", "These states are calculated without spin–orbit coupling, which would split Ba 5p and Bi 6p.", "The remaining notes are on the crystal's structure and ground state.", "Without spin–orbit coupling, the gap in r²SCAN+rVV10 of a compound of Pb, Bi or Po can be far wider than the real one, as it is in PbTe and Bi₂Te₃.", "With spin–orbit coupling a gap in r²SCAN+rVV10 is usually too narrow, so it needn't be nearer the real one than the gap without."], "values": {"filled_shells": {"Ba 5p": {"electrons_per_atom": 6.0, "centre_eV": -12.14, "lower_mark_eV": -12.9, "upper_mark_eV": -11.3}, "Bi 6s": {"electrons_per_atom": 2.0, "centre_eV": -9.68, "lower_mark_eV": -13.2, "upper_mark_eV": -3.2}, "Bi 6p": {"electrons_per_atom": 2.1, "centre_eV": null, "lower_mark_eV": null, "upper_mark_eV": -1.7}, "Al 3p": {"electrons_per_atom": 1.7, "centre_eV": null, "lower_mark_eV": null, "upper_mark_eV": -1.8}, "S 3p": {"electrons_per_atom": 4.9, "centre_eV": -1.86, "lower_mark_eV": -4.1, "upper_mark_eV": -0.5}}, "shares_within_0.3_eV_of_the_valence_band_top_percent": {"S 3p": 91, "Bi 6s": 4, "Ba 5d": 2, "Bi 6p": 1, "the rest": 2}, "shares_within_0.3_eV_of_the_conduction_band_bottom_percent": {"Bi 6p": 62, "S 3p": 20, "Ba 5d": 7, "Al 3p": 1, "the rest": 10}, "shares_of_the_highest_filled_state_percent": {"S 3p": 97, "Bi 6p": 1, "the rest": 1}, "shares_of_the_lowest_empty_state_percent": {"Bi 6p": 67, "S 3p": 17, "Ba 5d": 8, "Al 3p": 1, "the rest": 7}}, "structure": {"cell": {"a": 6.646, "b": 6.741, "c": 8.441, "beta": 108.15}, "sites": [["Ba", "2e", 0.2356, 0.25, 0.4417], ["Bi", "2e", 0.2744, 0.25, 0.9698], ["Al", "2e", 0.7321, 0.25, 0.8178], ["S", "2e", 0.9217, 0.25, 0.644], ["S", "2e", 0.9395, 0.25, 0.0824], ["S", "4f", 0.4943, 0.0055, 0.2277]], "relaxed_in": "r²SCAN+rVV10", "starting_structure": "a calculated one from the Alexandria database"}, "ground_state": {"method": "r²SCAN+rVV10", "program": "our DFT code", "energy_above_hull_meV_per_atom": 58, "magnetic_order": "none"}, "notes_on_the_results": {"notes": ["Part of Bi 6p lies far down, among the s bands, which pull its lower mark down to −10.8 eV, and can pull its centre too, which comes out at −3.75 eV, so neither is given as a value.", "Part of Al 3p lies far down, among the s bands, which pull its lower mark down to −12.8 eV, and can pull its centre too, which comes out at −6.83 eV, so neither is given as a value.", "The highest energy at which Ba 5p holds most of the states is −11.93 eV, with no empty range between that and the next filled states."]}, "run_times": {"this_property": ["Our DFT code, r²SCAN+rVV10 single point with density of states, 2 runs (14 atoms, 48 k-points, 567-point k-mesh for the density of states): 33 to 36 s each on 16 vCPUs (AMD EPYC).", "Of these, the runs added for the analysis of the shells (methods run: r²SCAN+rVV10) used 9.6 vCPU-minutes.", "Of these, the runs added for the analysis of the band edges (methods run: r²SCAN+rVV10) used 8.8 vCPU-minutes.", "A calculation may also rest on runs that weren't added for it."]}}